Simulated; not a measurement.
{"series": "Capture at the levels of v_Ga–H_i in wurtzite GaN", "what_changes": "the charge", "about": "These values are gathered from the members' own records, and the series may have further members that aren't given here. A pair of members is compared in the methods that have both. The methods disagree on it if two put it in opposite orders, each by more than any stated margin, and it's otherwise too close to tell if one is within that margin. Signs are counted likewise. A percentage is null where the mean size is within the margin. Agreement between methods doesn't show that they're right.", "quantities": [{"quantity": "the level above the valence band, in eV", "methods_and_checks": ["DFT, in supercells of 120 to 224 sites, with the screened hybrid HSE06, r²SCAN with 1/ε∞ of exact exchange (DD-r²SCAN), the middle-range hybrid HISS and plain r²SCAN. Each has its own band edges and its own curves, along the line between the two charges' minima. A small v is a vacancy. HSE06's levels passed their lab check, missing 55 measured ones, mostly in Si, Ge and GaN, by 0.13 eV on average (10% of the gap), while HISS's and r²SCAN's failed it. HSE06's differences within a host missed by 0.14 eV, nearly their own mean size, its only three in oxides were about 0.4 eV too shallow, and no gate oxide or silicon nitride was checked."], "members": [{"member": "(+1/0)", "note": "Its own record has further notes.", "HSE06": 0.67, "DD-r²SCAN": 0.99, "HISS": 1.18, "r²SCAN": 0.08}, {"member": "(0/-1)", "note": "Its own record has further notes.", "HSE06": 1.3, "DD-r²SCAN": 1.6, "HISS": 1.75, "r²SCAN": 0.86}, {"member": "(-1/-2)", "HSE06": 1.74, "DD-r²SCAN": 2.03, "HISS": 2.18, "r²SCAN": 1.27}], "agreement": {"margin": 0.03, "all methods": {"on_each_member's_sign": {"agree": 3, "disagree": 0}, "on_each_pair's_order": {"agree": 3, "disagree": 0}}, "DD-r²SCAN against HSE06": {"on_each_member's_sign": {"agree": 3, "disagree": 0}, "on_each_pair's_order": {"agree": 3, "disagree": 0}, "mean_difference": 0.303, "mean_absolute_difference_as_percent_of_the_mean_size": 24.5, "mean_absolute_difference_in_changes_between_members_as_percent_of_their_mean_size": 2.8}, "HISS against HSE06": {"on_each_member's_sign": {"agree": 3, "disagree": 0}, "on_each_pair's_order": {"agree": 3, "disagree": 0}, "mean_difference": 0.467, "mean_absolute_difference_as_percent_of_the_mean_size": 37.7, "mean_absolute_difference_in_changes_between_members_as_percent_of_their_mean_size": 6.5}, "r²SCAN against HSE06": {"on_each_member's_sign": {"agree": 3, "disagree": 0}, "on_each_pair's_order": {"agree": 3, "disagree": 0}, "mean_difference": -0.5, "mean_absolute_difference_as_percent_of_the_mean_size": 40.4, "mean_absolute_difference_in_changes_between_members_as_percent_of_their_mean_size": 14.0}}}, {"quantity": "the mean of the two charges' relaxation energies, in eV", "methods_and_checks": ["DFT, in supercells of 120 to 224 sites, with the screened hybrid HSE06, r²SCAN with 1/ε∞ of exact exchange (DD-r²SCAN), the middle-range hybrid HISS and plain r²SCAN. Each has its own band edges and its own curves, along the line between the two charges' minima. A small v is a vacancy. These missed their lab check: 20 in HSE06, mostly in GaN, were too large by 0.17 eV on average (53% of their mean), as an offset and not a factor, though changes within a host were good to 28%."], "members": [{"member": "(+1/0)", "note": "Its own record has further notes. In HSE06, DD-r²SCAN and HISS v_Ga–H_i(0) changes its electronic state on the way to the conduction band, probably as its remaining hole hops to the carrier's atom.", "DD-r²SCAN": 0.6, "HISS": 0.74}, {"member": "(0/-1)", "note": "Its own record has further notes.", "HSE06": 0.53, "DD-r²SCAN": 0.61, "HISS": 0.73, "r²SCAN": 0.36}, {"member": "(-1/-2)", "HSE06": 0.6, "DD-r²SCAN": 0.65, "HISS": 0.73}]}, {"quantity": "the classical barrier to capturing an electron, in eV, where the level is in the gap and the curves give one under 2.5", "methods_and_checks": ["DFT, in supercells of 120 to 224 sites, with the screened hybrid HSE06, r²SCAN with 1/ε∞ of exact exchange (DD-r²SCAN), the middle-range hybrid HISS and plain r²SCAN. Each has its own band edges and its own curves, along the line between the two charges' minima. A small v is a vacancy. These missed their lab check: half of 16 in HSE06 were 0.12 to 2.3 eV where the measured activation energy is under 0.09, so a high one doesn't show that the real capture is slow."], "members": [{"member": "(+1/0)", "note": "Its own record has further notes. HSE06's is 1.4 to over 2.5, by whether the extension is straight or follows the carrier's eigenvalue, whose 1.4 is usually the nearer. In HSE06 v_Ga–H_i(0) changes its electronic state on the way to the conduction band, probably as its remaining hole hops to the carrier's atom."}, {"member": "(0/-1)", "note": "Its own record has further notes. HSE06's is 0.8 to 1.5, by where the extension begins. DD-r²SCAN's, HISS's and r²SCAN's rest on an extended curve. In HSE06 the range of the electron's barrier includes an extension from a point at which two orbitals seem to mix, which tends to be too high."}, {"member": "(-1/-2)"}]}, {"quantity": "the classical barrier to capturing a hole, in eV, where the level is in the gap and the curves give one under 2.5", "methods_and_checks": ["DFT, in supercells of 120 to 224 sites, with the screened hybrid HSE06, r²SCAN with 1/ε∞ of exact exchange (DD-r²SCAN), the middle-range hybrid HISS and plain r²SCAN. Each has its own band edges and its own curves, along the line between the two charges' minima. A small v is a vacancy. These missed their lab check: half of 16 in HSE06 were 0.12 to 2.3 eV where the measured activation energy is under 0.09, so a high one doesn't show that the real capture is slow."], "members": [{"member": "(+1/0)", "note": "Its own record has further notes. HSE06's and DD-r²SCAN's rest on an extended curve.", "HSE06": 0.0, "DD-r²SCAN": 0.04, "HISS": 0.06, "r²SCAN": 0.04}, {"member": "(0/-1)", "note": "Its own record has further notes. HISS's and r²SCAN's rest on an extended curve. In HSE06 the carrier moves to other atoms on the way to the valence band, and the curves follow it."}, {"member": "(-1/-2)", "note": "HSE06's, DD-r²SCAN's, HISS's and r²SCAN's rest on an extended curve."}]}]}